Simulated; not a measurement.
{"formula": "Na2Ti9O19", "space_group": "C2/m", "property": "effective masses", "method": {"name": "r²SCAN without spin–orbit coupling or phonons, as the bare bands' conductivity masses, averaged over each edge's carriers at 300 K", "program": "The DFT code and BoltzTraP2 26.3.1", "known_error": "We have no test on bands as narrow as its holes', whose masses depend strongly on the functional, and whose real carriers often hop as small polarons, while in our tests the electrons' masses of 12 semiconductors were 8% off HSE06's."}, "notes": ["A carrier's mass is the harmonic mean over directions.", "The distance to the next band is the least at one k-point, among the states within 0.1 eV of the edge.", "Values are capped at 50 mₑ. A heavier mass is only rough, and the interpolation's noise can make it far too light.", "Coordinates of k are in the reciprocal axes of the conventional cell.", "The remaining notes are on the crystal's structure and ground state.", "The gap in r²SCAN is typically 20 to 30% too narrow, by our tests."], "values": {"electron_mass_mₑ": 2.0, "electron_masses_by_direction_mₑ": {"along b": 0.72, "at 20° from a": 11, "at 20° from the normal to the ab plane": 26}, "electron_density_of_states_mass_mₑ": 3.1, "effective_density_of_conduction_states_at_300_K_per_cm3": 1.4e+20, "conduction_bottom_at": "zone-boundary point k = (0, 0, 0.5)", "distance_to_the_next_conduction_band_eV": 0.05, "hole_mass_mₑ": 7.2, "hole_masses_by_direction_mₑ": {"along b": 2.4, "along [10−1]": "over 50", "at 16° from [101]": "over 50"}, "hole_density_of_states_mass_mₑ": 8.9, "effective_density_of_valence_states_at_300_K_per_cm3": 6.7e+20, "valence_top_at": "near k = (0, 0.5, 0)", "distance_to_the_next_valence_band_eV": 0.32}, "structure": {"cell": {"a": 12.16, "b": 3.775, "c": 15.644, "beta": 103.99}, "sites": [["Na", "4i", 0.3287, 0, 0.0356], ["Ti", "2a", 0, 0, 0], ["Ti", "4i", 0.0812, 0, 0.7925], ["Ti", "4i", 0.1094, 0, 0.3801], ["Ti", "4i", 0.1879, 0, 0.6169], ["Ti", "4i", 0.2124, 0, 0.2021], ["O", "2b", 0, 0.5, 0], ["O", "4i", 0.0483, 0, 0.6529], ["O", "4i", 0.0773, 0, 0.2421], ["O", "4i", 0.0888, 0, 0.9096], ["O", "4i", 0.1342, 0, 0.5018], ["O", "4i", 0.1565, 0, 0.0859], ["O", "4i", 0.2472, 0, 0.7724], ["O", "4i", 0.2739, 0, 0.357], ["O", "4i", 0.354, 0, 0.6215], ["O", "4i", 0.3777, 0, 0.2042]], "relaxed_in": "r²SCAN", "starting_structure": "a calculated one from the Alexandria database"}, "ground_state": {"method": "r²SCAN", "program": "dft", "energy_above_hull_meV_per_atom": 21, "magnetic_order": "none"}, "notes_on_the_results": {"notes": ["Holes, whose edge lies at a point near k = (0, 0.5, 0): 2.44 mₑ along b, 330 along [10−1] and 560 at 16° from [101], with a harmonic mean of 7.25. Their density-of-states mass, with all bands and valleys, is 8.91 mₑ. At the edge's own wavevector, the next band lies 0.40 eV lower. Among the states within 0.1 eV of the edge, that vertical distance falls to about 0.32 eV."]}, "run_times": {"this_property": ["r²SCAN single point with band energies, 5 runs (30 atoms, 36 k-points): from 23 s (bands at 48 k-points) to 76 s (bands at 291 k-points) on 16 vCPUs (Intel Xeon), summing to 4.0 min.", "BoltzTraP2, band interpolation and Boltzmann transport (30 atoms, 8 bands, 550 irreducible k-points): 8 s on 4 vCPUs (AMD EPYC).", "Together these used 64 vCPU-minutes."]}}